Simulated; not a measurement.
{"series": "As in place of Si, at charge 0, at the grain boundaries of Si (diamond)", "what_changes": "the boundary", "about": "These values are gathered from the members' own records, and the series may have further members that aren't given here. A pair of members is compared in the methods that have both. The methods disagree on it if two put it in opposite orders, each by more than any stated margin, and it's otherwise too close to tell if one is within that margin. Signs are counted likewise. A percentage is null where the mean size is within the margin. Agreement between methods doesn't show that they're right.", "quantities": [{"quantity": "segregation energy, in eV: the guest's lowest form at the boundary less its lowest in the bulk, so negative where it's bound", "methods_and_checks": ["r²SCAN relaxations, from a learned potential's search, with the other methods as single points on those structures, scaled to their own lattices. They're at 0 K, with one guest in a small periodic cell. DD-PBE0 is the dielectric-dependent hybrid, with 8.5% of exact exchange, from r²SCAN's ε∞ of the crystal. A guest is kept to its named sort of site, in the bulk too, though it may prefer another. In our tests on 11 cases in semiconductors, twice the area moved the lowest segregation energy by 0.02 eV on average (5% of the mean size, and at most 0.15 eV). Harder searches on other potentials found a form over 0.05 eV lower, in the bulk or at the boundary, in none of 20 random cases. Too few measurements could be compared to pass or fail our segregation energies in semiconductors. The mean error of r²SCAN was 0.62 eV for 3 enthalpies in polycrystalline Si (52% of their size, with all of ours too weakly bound). The median of three of our higher-energy boundaries stood for a polycrystal."], "members": [{"member": "Σ3 (111)[1-10] symmetric tilt boundary", "note": "In r²SCAN, in the perfect crystal, an electron or hole lies mostly in the host's states and not at the guest, so the energy depends on the cell's size and k-points. In r²SCAN, HSE06, DD-PBE0 and PBEsol, in a grain's middle, an electron or hole lies mostly in the host's states and not at the guest, so the energy depends on the cell's size and k-points. In r²SCAN, HSE06 and PBEsol, at the boundary, an electron or hole lies mostly in the host's states and not at the guest, so the energy depends on the cell's size and k-points. In DD-PBE0, in a grain's middle, the program questioned a state or an energy (uneven_filling).", "r²SCAN": -0.04, "HSE06": -0.04, "DD-PBE0": -0.05, "PBEsol": -0.03}, {"member": "Σ9 (221)[1-10] symmetric tilt boundary", "note": "In r²SCAN, in the perfect crystal, an electron or hole lies mostly in the host's states and not at the guest, so the energy depends on the cell's size and k-points. In r²SCAN, HSE06, DD-PBE0 and PBEsol, in a grain's middle and at the boundary, an electron or hole lies mostly in the host's states and not at the guest, so the energy depends on the cell's size and k-points. In DD-PBE0, in a grain's middle, the program questioned a state or an energy (uneven_filling).", "r²SCAN": -0.18, "HSE06": -0.21, "DD-PBE0": -0.18, "PBEsol": -0.16}, {"member": "Σ19 (331)[1-10] symmetric tilt boundary", "note": "In r²SCAN, in the perfect crystal, an electron or hole lies mostly in the host's states and not at the guest, so the energy depends on the cell's size and k-points. In r²SCAN, HSE06, DD-PBE0 and PBEsol, in a grain's middle and at the boundary, an electron or hole lies mostly in the host's states and not at the guest, so the energy depends on the cell's size and k-points. In DD-PBE0, in a grain's middle and at the boundary, the program questioned a state or an energy (uneven_filling).", "r²SCAN": -0.22, "HSE06": -0.24, "DD-PBE0": -0.22, "PBEsol": -0.2}, {"member": "Σ5 (310)[001] symmetric tilt boundary", "note": "In r²SCAN, in the perfect crystal, an electron or hole lies mostly in the host's states and not at the guest, so the energy depends on the cell's size and k-points. In r²SCAN, HSE06 and PBEsol, in a grain's middle, an electron or hole lies mostly in the host's states and not at the guest, so the energy depends on the cell's size and k-points. In r²SCAN, HSE06, DD-PBE0 and PBEsol, at the boundary, an electron or hole lies mostly in the host's states and not at the guest, so the energy depends on the cell's size and k-points. In DD-PBE0, in a grain's middle and at the boundary, the program questioned a state or an energy (uneven_filling).", "r²SCAN": -0.14, "HSE06": -0.14, "DD-PBE0": -0.13, "PBEsol": -0.12}, {"member": "Σ5 (210)[001] symmetric tilt boundary", "note": "In r²SCAN, in the perfect crystal, an electron or hole lies mostly in the host's states and not at the guest, so the energy depends on the cell's size and k-points. In r²SCAN, HSE06, DD-PBE0 and PBEsol, in a grain's middle and at the boundary, an electron or hole lies mostly in the host's states and not at the guest, so the energy depends on the cell's size and k-points. In DD-PBE0, in a grain's middle and at the boundary, the program questioned a state or an energy (uneven_filling).", "r²SCAN": -0.11, "HSE06": -0.1, "DD-PBE0": -0.1, "PBEsol": -0.09}, {"member": "Σ3 (112)[1-10] symmetric tilt boundary", "note": "In r²SCAN, in the perfect crystal, an electron or hole lies mostly in the host's states and not at the guest, so the energy depends on the cell's size and k-points. In r²SCAN, HSE06, DD-PBE0 and PBEsol, in a grain's middle and at the boundary, an electron or hole lies mostly in the host's states and not at the guest, so the energy depends on the cell's size and k-points. In DD-PBE0, in a grain's middle and at the boundary, the program questioned a state or an energy (uneven_filling).", "r²SCAN": -0.14, "HSE06": -0.13, "DD-PBE0": -0.12, "PBEsol": -0.12}, {"member": "Σ13 (510)[001] symmetric tilt boundary", "note": "In r²SCAN, in the perfect crystal, an electron or hole lies mostly in the host's states and not at the guest, so the energy depends on the cell's size and k-points. In r²SCAN, HSE06, DD-PBE0 and PBEsol, in a grain's middle, an electron or hole lies mostly in the host's states and not at the guest, so the energy depends on the cell's size and k-points. In r²SCAN and PBEsol, at the boundary, an electron or hole lies mostly in the host's states and not at the guest, so the energy depends on the cell's size and k-points. In DD-PBE0, in a grain's middle and at the boundary, the program questioned a state or an energy (uneven_filling).", "r²SCAN": -0.26, "HSE06": -0.26, "DD-PBE0": -0.26, "PBEsol": -0.23}, {"member": "Σ7 (321)[-111] symmetric tilt boundary", "note": "In r²SCAN, in the perfect crystal, an electron or hole lies mostly in the host's states and not at the guest, so the energy depends on the cell's size and k-points. In PBEsol, in a grain's middle, an electron or hole lies mostly in the host's states and not at the guest, so the energy depends on the cell's size and k-points.", "r²SCAN": -0.46, "HSE06": -0.5, "DD-PBE0": -0.44, "PBEsol": -0.23}, {"member": "Σ5 (001) twist boundary", "note": "In r²SCAN, in the perfect crystal, an electron or hole lies mostly in the host's states and not at the guest, so the energy depends on the cell's size and k-points. In r²SCAN, HSE06, DD-PBE0 and PBEsol, in a grain's middle, an electron or hole lies mostly in the host's states and not at the guest, so the energy depends on the cell's size and k-points. In DD-PBE0, in a grain's middle, the program questioned a state or an energy (uneven_filling).", "r²SCAN": -0.28, "HSE06": -0.31, "DD-PBE0": -0.29, "PBEsol": -0.17}], "agreement": {"margin": 0.05, "all methods": {"on_each_member's_sign": {"agree": 8, "disagree": 0, "too_close_to_tell": 1}, "on_each_pair's_order": {"agree": 20, "disagree": 0, "too_close_to_tell": 16}}, "HSE06 against r²SCAN": {"on_each_member's_sign": {"agree": 8, "disagree": 0, "too_close_to_tell": 1}, "on_each_pair's_order": {"agree": 27, "disagree": 0, "too_close_to_tell": 9}, "mean_difference": -0.0111, "mean_absolute_difference_as_percent_of_the_mean_size": 7.7, "mean_absolute_difference_in_changes_between_members_as_percent_of_their_mean_size": 15.9}, "DD-PBE0 against r²SCAN": {"on_each_member's_sign": {"agree": 8, "disagree": 0, "too_close_to_tell": 1}, "on_each_pair's_order": {"agree": 27, "disagree": 0, "too_close_to_tell": 9}, "mean_difference": 0.00444, "mean_absolute_difference_as_percent_of_the_mean_size": 4.4, "mean_absolute_difference_in_changes_between_members_as_percent_of_their_mean_size": 9.6}, "PBEsol against r²SCAN": {"on_each_member's_sign": {"agree": 8, "disagree": 0, "too_close_to_tell": 1}, "on_each_pair's_order": {"agree": 22, "disagree": 0, "too_close_to_tell": 14}, "mean_difference": 0.0533, "mean_absolute_difference_as_percent_of_the_mean_size": 26.2, "mean_absolute_difference_in_changes_between_members_as_percent_of_their_mean_size": 46.6}}}]}